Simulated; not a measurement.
{"formula": "SnO", "space_group": "P4/nmm", "property": "point defect", "of": {"defect": "Sb on Sn's site"}, "method": {"name": "HSE06 supercell at one k-point, with the atoms relaxed from where r²SCAN+rVV10 left them after a search in PBEsol, and corrected for its size, with r²SCAN+rVV10's changes of energy in a larger supercell of 100 atoms", "program": "VASP 6.6.1, with our DFT code for the band gap and the permittivities, our DFT code for the step to the valence-band top and the gap's change on relaxing, and pydefect 0.10.1 for the correction", "known_error": "Twenty donors' levels were 0.13 eV from measured ones on average, but the eight deeper than 0.1 eV were 0.3 off and the worst 1.2; those tests had no larger supercell, no relaxation in the hybrid and no host whose gap r²SCAN closes. Any check of this hybrid's levels against measurement, here or in the notes, used r²SCAN's step from the supercell's highest filled level to the valence-band top. None was repeated with the hybrid's own step, which is used here. That step is calculated in our DFT code, and is taken to be the same in VASP."}, "notes": ["A shallow level's depth isn't the hybrid's own, since the model takes its mass and permittivity from the study in r²SCAN.", "The values leave out spin–orbit coupling."], "caution": "Some of these results are doubtful; see the notes after them.", "values": {"host_band_gap_eV": 0.34, "stable_charges": [1, 0], "further_charges_may_be_stable": true, "transition_levels": [{"charges": "+1/0", "above_valence_band_eV": 0.33, "below_conduction_band_eV": 0.01, "kind": "shallow donor"}]}, "structure": {"origin_choice": 2, "cell": {"a": 3.794, "c": 4.767}, "sites": [["Sn", "2c", 0.25, 0.25, 0.2403], ["O", "2a", 0.75, 0.25, 0]], "relaxed_in": "r²SCAN+rVV10", "starting_structure": "a measured one from the Crystallography Open Database"}, "ground_state": {"method": "r²SCAN+rVV10", "program": "our DFT code", "energy_above_hull_meV_per_atom": 39, "magnetic_order": "none"}, "notes_on_the_results": {"notes": ["Charges from +1 to −3 were calculated, in a supercell of 48 atoms whose images lie 9.7 Å apart. There, at one mean-value k-point, away from Γ, VASP relaxed 15 defect structures with PBEsol, and then, with r²SCAN+rVV10, the best at each charge that the defect held. A relaxation stops, often at its first step in the second functional, once it is predicted to gain under 4 meV more in the first or 8 meV in the second, and that gain is counted. One that runs out of steps may have up to 50 meV left. The size correction (after Kumagai and Oba) uses a static permittivity of 12 to 22 by axis, from our DFT code's perturbation theory with r²SCAN. That functional gives this crystal next to no gap, so the permittivity is a rough one, from a coarse k-mesh that avoids the points of high symmetry.", "VASP then relaxed the perfect cell and five of the defect's structures in HSE06, on the same lattice but without dispersion forces. The perfect cell's atoms moved by up to 0.01 Å, which gained 0.02 eV, and the defect's structures were given the same moves beforehand. The valence-band top is the perfect cell's highest level, moved by HSE06's own step from its k-point to the true top. The gap of 0.34 eV is HSE06's by our DFT code on r²SCAN's structure, plus the 0.07 eV by which relaxing widened it in the crystal's own cell. The step from the perfect cell's highest filled level to the valence-band top is 0.27 eV, by two HSE06 runs in our DFT code: the relaxed perfect supercell at its one k-point, and the crystal's own cell on a k-mesh, with its atoms given that part of the supercell's moves which keeps the crystal's symmetry. Having only one k-point shifts that level, usually downwards through the exact exchange, and counting the step from it cancels that error.", "With r²SCAN+rVV10, VASP also relaxed the states that are stable or nearly so in a larger supercell, of 100 atoms whose images lie 12.3 Å apart, and corrected them likewise. That changed their energies by −0.01 eV at +1. HSE06 wasn't run in that cell, and its energies at those charges are given the same changes.", "As the Fermi level rises through the gap, the defect's charge goes from +1 to 0. (+1/0) is shallow: no deeper state of its electron was found, and a hydrogen-like model with a calculated band mass of 0.28 free-electron masses binds it by roughly 0.011 eV. No negative state was found to be stable in the gap.", "At a charge of +1, it has 4 O at 2.07 Å, where Sn had 4 O at 2.21 Å.", "In HSE06 some of the charge is in a band at a charge of 0, so that state is left out.", "The defect's own relaxation in HSE06 gained 0.02 eV at +1, 0.03 eV at −1, 0.02 eV at −2 and 0.07 eV at −3.", "At a charge of −1 each of the search's usual starting structures that settled in PBEsol left the extra electrons in its conduction band, which lies too low, or just below it, in an orbital that reaches far from the defect. In the perfect supercell, the best of nine other k-points puts the lowest empty level 0.36 eV higher than the usual one does. So two distorted starting structures were relaxed again at that k-point, whose total energies can't be set against the usual one's. The lowest structure that kept those electrons localised was relaxed in r²SCAN+rVV10 at the usual k-point, and kept them there too. Their orbital's largest share, 32%, is on the added Sb.", "These further numbers aren't settled. A state at a charge of 0 isn't counted, since some of the charge is in a band. If it is counted, then by HSE06's own states, at +1, 0, −1, −2 and −3, (+1/0) lies 0.78 eV inside the conduction band. The energy of so spread an electron depends on the cell. At its one k-point, the perfect crystal's lowest empty level lies 1.13 eV above the conduction-band bottom, and the electron gains up to 0.16 eV by exchange with itself.", "A DX centre isn't ruled out, since the search tried only a few distorted starting structures at a charge of −1. With so narrow a gap in r²SCAN the bands are far from parabolic, so the band mass is rough, and so is a shallow level's depth. Only the nearest neighbours are listed, so longer bonds may be left out.", "The remaining notes are on the crystal's structure and ground state.", "Only estimates put some other structures of this formula higher, so one may still be lower. They rest partly on a stored DFT result in our DFT code's r²SCAN+rVV10, and partly on structures that a learned potential relaxed, and DFT didn't.", "The ground state's bands, in r²SCAN+rVV10, touch or overlap only slightly, and that functional can close a real gap."]}, "run_times": {"this_property": ["Our DFT code, r²SCAN single point, 2 runs (4 atoms): 3 s (150 k-points) and 3 s (588 k-points) on 4 vCPUs (AMD EPYC).", "Our DFT code, r²SCAN single point with band energies, 3 runs (4 atoms): from 3 s (320 k-points, bands at 12 k-points) to 4 s (320 k-points, bands at 175 k-points) on 4 vCPUs (AMD EPYC), summing to 10 s.", "Our DFT code, r²SCAN single point with band energies (4 atoms, 320 k-points, bands at 899 k-points): 4 s on 16 vCPUs (AMD EPYC).", "Our DFT code, HSE06 single point with band energies (4 atoms, 216 k-points, bands at 1 k-point): 10 s on 16 vCPUs (AMD EPYC).", "Our DFT code, r²SCAN DFPT permittivity and Born charges with their ground state (4 atoms, 108 k-points): 29 s on 4 vCPUs (AMD EPYC).", "Our DFT code, r²SCAN DFPT Γ-point phonons with their ground state (4 atoms, 108 k-points): 23 s on 4 vCPUs (AMD EPYC).", "pydefect, finite-size charge corrections, 22 runs: 1 to 3 s each on 4 vCPUs, summing to 48 s.", "Our DFT code, HSE06 single point of the perfect supercell for the step to the valence-band top (48 atoms, 1 k-point): 22 s on 16 vCPUs (Intel Xeon).", "Our DFT code, HSE06 single point with band edges, on the relaxed atoms, for the step to the valence-band top (4 atoms, 294 k-points): 13 s on 16 vCPUs (Intel Xeon).", "Our DFT code, HSE06 single point with band edges for the step to the valence-band top (4 atoms, 294 k-points): 7 s on 16 vCPUs (Intel Xeon).", "Its runs, timed or not, include those on the perfect crystal, and the semilocal search for the defect's structures."]}}